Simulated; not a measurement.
{"formula": "InP", "space_group": "F-43m", "property": "relaxed structure and ground state", "method": {"name": "PBE", "program": "dft", "in_general": "The crystal is relaxed with density functional theory in a plane-wave PAW code, using PBE, a GGA functional, with spin. DFT starts from a learned potential's guess (PET-MAD or PET-OMat) where that lies near the starting structure, and from the starting structure too where the guess goes far. A few collinear magnetic orders are tried wherever a moment survives, and the relaxation keeps the starting symmetry unless such an order lowers it. All this is at 0 K, for perfectly ordered crystals, without zero-point energy, spin–orbit coupling, a Hubbard U or long-range dispersion forces."}, "values": {"volume_Å3_per_atom": 26.45, "density_g_per_cm3": 4.58, "formation_energy_eV_per_atom": -0.244, "band_gap_eV": 0.44, "least_direct_gap_eV": 0.44, "magnetic_order": "none"}, "structure": {"cell": {"a": 5.959}, "sites": [["In", "4a", 0, 0, 0], ["P", "4c", 0.25, 0.25, 0.25]], "relaxed_in": "PBE", "starting_structure": "a measured one from the Crystallography Open Database", "before_relaxation": {"space_group": "F-43m", "cell": {"a": 5.869}, "sites": [["In", "4a", 0, 0, 0], ["P", "4c", 0.25, 0.25, 0.25]]}}, "measured": ["Measured at an unlisted temperature: a = 5.869 Å (Wyckoff, Crystal Structures, volume 1, 1963; COD 9008852). The relaxed volume is 4.7% larger."], "notes_on_the_results": {"notes": ["Relaxed InP: space group F-43m, 2 atoms in the primitive cell, 26.45 Å³ per atom, 4.58 g/cm³", "Neighbours: In has 4 P at 2.58 Å [InP₄ tetrahedron]. P has 4 In at 2.58 Å.", "Formation energy: −0.244 eV per atom, from tetragonal In (space group I4/mmm) and black P (space group Cmce; measured enthalpies start from red P or else from white P, which lies higher).", "Magnetism: no moments survive from a start with parallel spins.", "Band gap (PBE): 0.44 eV, direct, at Γ."]}, "run_times": {"this_calculation": ["PBE single point, 2 runs (2 atoms): 4 s (9×9×9 k-mesh) and 7 s (6×6×6 k-mesh, spin-polarised) on 4 vCPUs (Intel Xeon).", "PBE relaxation (2 atoms, 7×7×7 k-mesh, 4 steps): 11 s on 4 vCPUs (Intel Xeon).", "PBE single point with band energies, 2 runs (2 atoms, 432 k-points): 3 s (bands at 2 k-points) and 6 s (bands at 96 k-points) on 4 vCPUs (Intel Xeon).", "Together these used 2.1 vCPU-minutes."]}}